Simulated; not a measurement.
{"formula": "V3S", "space_group": "P4_2/nbc", "property": "lattice thermal conductivity", "of": {"temperature_K": 600}, "method": {"name": "the phonons' Boltzmann equation by relaxation times, with three-phonon and isotope scattering but none by electrons, and wave-like tunnelling between branches, on forces from r²SCAN", "program": "The DFT code and phono3py 4.13, with our own scripts for the force constants", "known_error": "In our tests near 300 K, some in PBEsol, crystals that were too anharmonic for this method or had imaginary modes came out at 0.3 to 4 times the measured value."}, "notes": ["In r²SCAN the crystal has no gap, or one of under 0.1 eV. Heat that electrons carry, which is most of a good metal's, is left out, and so is their scattering of phonons. In our test, InAs, InSb and black phosphorus, whose calculated gaps are under 0.1 eV, came within 13% of their measured conductivities. Cu, TiC and θ-TaN came within 15% of the lattice's part in published calculations that have that scattering, but W was 4 times as high. Al was about 2 to 3.5 times as high as published even without it. TiN, HfN, TaC and NbC, which were checked for their high values, were 4 to 9 times as high as published lattice parts.", "The supercells' electrons are smeared by 0.2 eV, which weakens any anomaly that comes from the Fermi surface."], "caution": "Some of these results are doubtful; see the notes after them.", "structure": {"origin_choice": 2, "cell": {"a": 9.277, "c": 4.624}, "sites": [["V", "8h", 0.6026, 0.25, 0], ["V", "8j", 0.0471, 0.0471, 0.25], ["V", "8j", 0.6603, 0.6603, 0.25], ["S", "8i", 0.541, 0.25, 0.5]], "relaxed_in": "r²SCAN", "starting_structure": "a calculated one from the Materials Project"}, "values": {"conductivity_W_per_m_K": null}, "ground_state": {"method": "r²SCAN", "program": "dft", "energy_above_hull_meV_per_atom": 32, "magnetic_order": "none"}, "notes_on_the_results": {"notes": ["The conductivity isn't settled, since the fitted force constants give imaginary phonons, among them one of 16i cm⁻¹ at Γ, with 64% of its kinetic energy on V and 36% on S, so the crystal may be unstable at 0 K in this method, though the error from the fit or the k-points can be as large in a soft mode.", "With the imaginary modes simply left out, phono3py gives 5.2 W/(m K) at 600 K, as a mean over directions, with principal values from 4.6 to 6.3. That is by relaxation times and tunnelling, and without four-phonon scattering. It may be far off, and counts as no value. In our test in DFT, five real crystals with modes of up to 110i cm⁻¹ came out at 0.3 to 1.9 times their measured conductivities.", "A separate calculation of its harmonic spectrum, by frozen waves, found no imaginary mode at its own wavevectors."]}, "run_times": {"this_property": ["Drawing of randomly displaced supercells: 3 s on 4 vCPUs (AMD EPYC).", "r²SCAN single point, 50 runs: from 69 s (96 atoms, 18 k-points) to 5.4 min (160 atoms, 32 k-points) on 16 vCPUs, summing to 2.2 h.", "phono3py, harmonic phonons, after a fit of force constants to given forces (32 atoms, 225 q-points): 50 s on 16 vCPUs (Intel Xeon).", "phono3py, phonon Boltzmann transport by relaxation times with three-phonon scattering, after a fit of force constants to given forces (32 atoms, 225 q-points): 3.2 min on 16 vCPUs (Intel Xeon).", "Together these used 36 vCPU-hours."]}}